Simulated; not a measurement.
{"formula": "As2Te3", "space_group": "C2/m", "property": "relaxed structure and ground state", "method": {"name": "PBE0", "program": "dft", "in_general": "The crystal is relaxed with density functional theory in a plane-wave PAW code, using PBE0, a hybrid functional with a quarter of exact exchange, with spin. DFT starts from a learned potential's guess (PET-MAD or PET-OMat) where that lies near the starting structure, and from the starting structure too where the guess goes far. A few collinear magnetic orders are tried wherever a moment survives, and the relaxation keeps the starting symmetry unless such an order lowers it. All this is at 0 K, for perfectly ordered crystals, without zero-point energy, spin–orbit coupling, a Hubbard U or long-range dispersion forces. Here r²SCAN relaxes each crystal first and searches its magnetic orders. PBE0 then relaxes it again on a coarser k-mesh, and its energy is corrected to the usual mesh by the change that r²SCAN shows between the two. In HSE06, where we tested it, that leaves an error of about 2 meV per atom in an insulator, and up to 20 in a metal. Where both functionals give a crystal no moments and a gap of over 0.15 eV, and r²SCAN shows that the coarser mesh displaces its structure, that is corrected in the same way.", "caveats": ["Here k is in the reciprocal axes of the conventional cell. PBE0 is meant for wide gaps. In our tests, those that it put under 5 eV were 0.5 eV too wide on average, though ZnO's and AgCl's were a little too narrow.", "Spin–orbit coupling, which is left out, may narrow this gap. In our tests on 257 tellurides, pooled over methods from PBE and r²SCAN to hybrids and G₀W₀, it took 0.2 eV off the gap in the median, and up to 0.6."]}, "values": {"volume_Å3_per_atom": 30.46, "density_g_per_cm3": 5.81, "formation_energy_eV_per_atom": 0.015, "band_gap_eV": 1.19, "least_direct_gap_eV": 1.38, "magnetic_order": "none"}, "structure": {"cell": {"a": 15.03, "b": 3.994, "c": 10.173, "beta": 93.89}, "sites": [["As", "4i", 0.1196, 0, 0.4295], ["As", "4i", 0.2915, 0, 0.8595], ["Te", "4i", 0.1334, 0, 0.9722], ["Te", "4i", 0.2758, 0, 0.3314], ["Te", "4i", 0.46, 0, 0.7133]], "relaxed_in": "PBE0", "starting_structure": "a measured one from the Crystallography Open Database", "before_relaxation": {"space_group": "C2/m", "cell": {"a": 14.337, "b": 4.015, "c": 9.887, "beta": 95.06}, "sites": [["As", "4i", 0.1129, 0, 0.4404], ["As", "4i", 0.299, 0, 0.8592], ["Te", "4i", 0.1253, 0, 0.9637], ["Te", "4i", 0.278, 0, 0.3406], ["Te", "4i", 0.4711, 0, 0.7116]]}}, "measured": ["Measured at 300 K: a = 14.337 Å, b = 4.015 Å, c = 9.887 Å and β = 95.06° (Morin et al., Inorganic Chemistry 54, 9936, 2015; COD 9017478). The relaxed volume is 7.5% larger. In the measured cell, the relaxed fractional coordinates put every atom within 0.17 Å of its measured place."], "notes_on_the_results": {"notes": ["Relaxed As₂Te₃: space group C2/m, 10 atoms in the primitive cell, 30.46 Å³ per atom, 5.81 g/cm³", "Neighbours: As1 has 3 Te (1 at 2.61 and 2 at 2.70 Å). As2 has 6 Te at 2.71 to 3.02 Å. Te1 has 3 As (1 at 2.71 and 2 at 2.82 Å). Te2 has 3 As (1 at 2.61 and 2 at 2.92 Å). Te3 has 3 As (2 at 2.70 and 1 at 3.02 Å).", "The strongest bonds, judged by their lengths, form chains, and the shortest contact between those is As–Te at 3.44 Å.", "DFT ends in this structure both from the starting structure and from a learned potential's guess. Those two relaxations were in r²SCAN, from whose result PBE0 went on.", "Formation energy: 0.015 eV per atom, from grey As (space group R-3m) and trigonal Te (space group P3_121).", "Magnetism: no moments.", "r²SCAN had relaxed the crystal to 30.81 Å³ per atom.", "Band gap (PBE0): 1.19 eV, indirect, from a point near k = (0.12, 0.15, 0.04) to a point near k = (0.04, 0, 0.34). The least direct gap is 1.38 eV, at a point near k = (0.04, 0, 0.34). Spin–orbit coupling, which is left out, may narrow this gap. In our tests on 257 tellurides, pooled over methods from PBE and r²SCAN to hybrids and G₀W₀, it took 0.2 eV off the gap in the median, and up to 0.6. On this structure r²SCAN's gap is 0.48 eV, and its least direct gap is 0.65 eV. Here k is in the reciprocal axes of the conventional cell. PBE0 is meant for wide gaps. In our tests, those that it put under 5 eV were 0.5 eV too wide on average, though ZnO's and AgCl's were a little too narrow."]}, "run_times": {"this_calculation": ["r²SCAN single point, 5 runs (10 atoms): from 6 s (36 k-points) to 17 s (192 k-points) on 4 vCPUs (AMD EPYC), summing to 50 s.", "r²SCAN single point (10 atoms, 192 k-points): 17 s on 16 vCPUs (AMD EPYC).", "r²SCAN relaxation, 3 runs (10 atoms): from 11 s (81 k-points, 10 steps) to 37 s (192 k-points, 9 steps) on 16 vCPUs, summing to 67 s.", "r²SCAN relaxation, 3 runs (10 atoms): from 13 s (36 k-points, 7 steps) to 15 s (36 k-points, 9 steps) on 4 vCPUs (AMD EPYC), summing to 42 s.", "PBE0 relaxation (10 atoms, 36 k-points, 9 steps): 2.3 min on 16 vCPUs (AMD EPYC).", "PBE0 single point, 2 runs (10 atoms): 21 s (36 k-points) and 36 s (60 k-points) on 16 vCPUs (AMD EPYC).", "r²SCAN single point with band energies, 3 runs (10 atoms, 80 k-points): from 8 s (bands at 65 k-points) to 11 s (bands at 55 k-points) on 16 vCPUs (AMD EPYC), summing to 29 s.", "PBE0 single point with band energies (10 atoms, 60 k-points, bands at 8 k-points): 50 s on 16 vCPUs (AMD EPYC).", "Together these used 1.7 vCPU-hours."]}}